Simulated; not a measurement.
{"formula": "TmPdAl", "space_group": "Pnma", "property": "surface energy and work function", "of": {"face": "(0 0 1)", "termination": "Tm, with Pd at 0.46 Å beneath it as cut"}, "method": {"name": "r²SCAN on a slab", "program": "our DFT code", "known_error": "In our r²SCAN tests, work functions were 0.2 eV too low on average and up to 0.7 (37 faces of 16 crystals), and five elements' mean surface energies within 21% of measurement; compounds' are untested."}, "notes": ["The surface stress is rough: in our test on one face of a metal, it went from 0.8 to 1.9 N/m with the mesh and the thickness.", "The cut breaks 20.2 Tm–Al (3.03 to 3.19 Å), 13.5 Tm–Pd (3.00 Å), 6.7 Pd–Al (2.60 Å) and 6.7 Tm–Tm (3.55 Å) bonds per nm², for the two new faces together.", "The slab is bare and stoichiometric. A learned potential (PET-OMat) chose its cut and starting positions, from which r²SCAN relaxed it. A reconstruction may have been missed, and no other thickness was tried.", "The remaining notes are on the crystal's structure and ground state.", "Tm is calculated as trivalent, with its 4f electrons held in the core, so their moment and levels are left out. Its PAW file is pslibrary's, regenerated with an added f projector that was set by agreement with VASP."], "caution": "The crystal's structure or ground state is in some doubt; see the notes after the results.", "structure": {"cell": {"a": 6.773, "b": 4.38, "c": 7.713}, "sites": [["Tm", "4c", 0.0331, 0.25, 0.1799], ["Pd", "4c", 0.2673, 0.25, 0.8803], ["Al", "4c", 0.1421, 0.25, 0.5611]], "relaxed_in": "r²SCAN", "starting_structure": "a calculated one from the Materials Project", "slab": {"atoms": 24, "thickness_A": 15.4, "surface_cell": {"a": 4.38, "b": 6.77, "gamma": 90.0}}}, "values": {"surface_energy_J_per_m2": 1.59, "work_function_eV": 3.4, "tensile_surface_stress_averaged_over_directions_N_per_m": 2.0, "outer_atoms_move_out_from_slab_middle_A": {"Tm": -0.12}}, "ground_state": {"method": "r²SCAN", "program": "our DFT code", "energy_above_hull_meV_per_atom": 0, "magnetic_order_without_4f_moments": "none"}, "notes_on_the_results": {"notes": ["The remaining notes are on the crystal's structure and ground state.", "Learned potentials relaxed some other structures of this formula and put them higher, and DFT didn't calculate them, so one may still be lower."]}, "run_times": {"this_property": ["The learned potential PET-OMat, first guess at the structure, which DFT may not use (12 atoms): 8 s on 4 vCPUs (AMD EPYC).", "The learned potential PET-OMat, screening and relaxations of candidate slabs, 3 runs (at most 112 atoms): from 39 s (1 face) to 4.0 min (13 faces) on 16 vCPUs (AMD EPYC), summing to 5.7 min.", "Our DFT code, r²SCAN relaxation in a fixed cell, 3 runs (cell with vacuum, 5 steps): from 25 s (24 atoms, 45 k-points) to 79 s (36 atoms, 36 k-points) on 16 vCPUs (AMD EPYC), summing to 2.4 min.", "Our DFT code, r²SCAN single point, 6 runs: from 23 s (12 atoms, 936 k-points) to 54 s (36 atoms, 78 k-points, cell with vacuum) on 16 vCPUs (AMD EPYC), summing to 3.3 min.", "Together these used 3.0 vCPU-hours.", "These runs were for 3 cuts of its faces together."]}}